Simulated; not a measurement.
{"material": "amorphous SiO₂/largely crystalline HfO₂ with an oxide layer of 50% V and 50% W", "family": "dipole layers between amorphous silica and largely crystalline hafnia", "design": {"dopant": "V", "codopant": "W", "share": 50}, "added_cations_1e14_per_cm2": {"V": 3.63, "W": 3.63}, "method": "Learned potentials made this structure. NEP89 quenched the two films, and PET-MAD relaxed them, and then, with every mass set to 25 u, melted the middle of the stack at 5000 K, held it at 3200 K for 4.5 ps, cooled it to 1400 K in 9 ps and then to 100 K, and relaxed it. r²SCAN at 500 eV (PAW, Γ point, dipole correction) then relaxed it for up to 12 steps, towards 0.12 eV/Å. Atoms tagged 0 stayed where the potentials put them, and those tagged 2 moved as one body. The undoped stacks' and crystalline oxides' values were calculated beforehand in the DFT code, with the same PAW files. A threshold shift is the vacuum step of a blank, which is the same stack with a layer of HfO₂, less this stack's. Each film's order is measured by the strongest Bragg peak of its outermost 12 cations, which is 1 in a perfect crystal. With only that many atoms, even a glass has a sizeable peak by chance. They are mostly atoms that are held during the melt, so either film can be less ordered nearer the layer. A cell counts only if a chain of bonds to oxygen joins the silica to the hafnia. By our own rule, a bond is within 1.25 times the sum of two covalent radii, or 3.1 Å for Ag, Cd, Hg, Tl, Pb, Bi and Po. This test wasn't applied to the blank's cells, or to those of the check against measurements.", "check_against_measurements": "This method missed its check: for six elements, differences between mean shifts were 0.32 V off, where 0.25 was allowed and predicting no change gives 0.44. That supports a large change's direction, and not its size. The other quantities are unchecked. No measured shift was compared for V. No measured shift was compared for W.", "limits": "There is no silicon channel, gate metal or fixed charge, and the layer was put at the interface by hand. The potentials have no explicit long-range electrostatics. PET-MAD's energies favour large dipoles more than r²SCAN's do, so it probably exaggerates differences between layers. The slab's free faces can set its gap. The melt's height is fixed by an assumed volume for each oxide, which the added thickness mostly repeats.", "zero_of_the_shifts": "The blank only adds HfO₂ to HfO₂, which should shift nothing, yet its vacuum step lies 0.26 ± 0.05 V from that of the stack with no layer, for an unknown cause. So the zero of these shifts is unsure by about that much, and those from the blank were mostly more negative than the measured ones. This layer's mean shift is negative from the blank and positive from the stack with no layer, so the calculation doesn't show which way it moves a threshold.", "threshold_shift_of_all_cells_V": {"mean": -0.227, "standard_error": 0.069, "cells": 107, "mean_from_the_stack_with_no_layer": 0.031}, "r2SCAN": {"vacuum_step_hafnia_less_silica_eV": -2.185, "slab_gap_eV": 2.537, "highest_filled_state_shares": {"O": 0.95, "Si": 0.0, "Hf": 0.03, "W": 0.0, "V": 0.01}, "lowest_empty_state_shares": {"O": 0.27, "Si": 0.0, "Hf": 0.03, "W": 0.1, "V": 0.6}, "threshold_shift_V": 0.567, "largest_force_left_eV_per_angstrom": 0.06, "dopants": {"V": {"effective_coordination_number": 3.71, "oxygen_bond_angstrom": 1.704, "share_of_its_oxygens_on_Si": 0.31, "share_of_its_oxygens_on_Hf": 0.38}, "W": {"effective_coordination_number": 4.61, "oxygen_bond_angstrom": 1.847, "share_of_its_oxygens_on_Si": 0.21, "share_of_its_oxygens_on_Hf": 0.53}}, "strongest_Bragg_peak_of_the_outermost": {"Hf": 1.0, "Si": 0.61}, "fewest_bonds_to_cut_to_part_the_films": 5, "Si_O_Si_bridges": 42, "oxygens_on_one_Si": 12, "O_O_bonds": 0}, "structure_from_the_learned_potentials": {"cell_angstrom": [10.5, 10.5, 31.0], "elements": "O O O O O O Si Si O Si Si O Si Si O O O Si O O O O O Si O Si O O O O O O Si O O Si Si Si O Si O O O O Si O O O Si O O Si Si Si O Si O O O Si O Si O O O Si O O O Si O O O Hf O Hf O O Hf O O O O O Hf Hf O O O O O O Hf O Hf O O O O Hf O O O O O O Hf Hf Hf Hf O O Hf O O O Hf Hf O O O Hf O O O Hf Hf Hf O Hf O O O Hf Hf O O Hf O O O O O Hf O O O W V O V W O O O O O W O O O O O O O V O O O O O O W V", "tags": "010010110101110000001111100001100101110110010101000011100010001111111111211221122212122212112112111122211112121122222122212122222121121112112111111111111111111111111111111111", "positions_angstrom": [[6.141, 8.973, 7.688], [8.426, 5.992, 17.33], [9.391, 1.949, 9.447], [10.166, 5.298, 6.642], [0.936, 7.728, 10.224], [6.963, 2.756, 8.8], [8.329, 3.186, 9.606], [1.354, 8.107, 11.741], [1.742, 6.793, 5.87], [4.273, 8.715, 10.875], [8.683, 5.002, 7.248], [9.104, 0.333, 11.594], [7.233, 2.796, 12.597], [4.136, 6.428, 18.104], [5.403, 3.307, 6.842], [3.148, 7.397, 8.046], [1.824, 9.548, 8.371], [3.17, 6.574, 6.642], [3.683, 3.306, 8.82], [4.172, 9.455, 9.437], [5.021, 9.931, 11.66], [5.936, 1.92, 12.205], [8.73, 6.173, 12.839], [3.55, 3.342, 10.404], [4.937, 7.275, 10.572], [0.199, 6.823, 6.392], [8.494, 9.266, 6.964], [4.538, 7.1, 5.913], [6.724, 8.22, 5.392], [3.837, 1.809, 10.837], [2.252, 3.145, 13.275], [7.877, 6.436, 7.026], [0.592, 8.653, 8.958], [3.679, 0.96, 13.245], [10.077, 9.801, 9.441], [9.049, 0.416, 9.953], [10.266, 5.688, 13.015], [6.007, 8.167, 14.396], [7.638, 0.006, 9.202], [7.159, 5.775, 12.654], [6.93, 7.703, 15.67], [3.407, 5.007, 6.893], [8.854, 4.558, 8.821], [0.039, 4.315, 12.196], [5.357, 8.448, 6.331], [6.912, 4.271, 13.241], [4.016, 9.436, 6.673], [3.394, 7.378, 17.009], [8.147, 7.855, 6.182], [7.968, 3.675, 6.562], [6.979, 1.038, 6.854], [7.304, 10.127, 7.675], [4.661, 0.988, 11.957], [5.378, 5.739, 10.32], [9.2, 1.63, 16.411], [4.506, 4.257, 7.809], [0.11, 7.644, 7.794], [5.345, 5.358, 8.722], [4.501, 8.558, 14.971], [3.329, 9.028, 8.121], [9.567, 7.525, 5.414], [6.842, 2.643, 7.19], [8.011, 3.187, 11.2], [7.944, 1.813, 13.684], [2.957, 8.316, 11.738], [0.035, 0.442, 12.46], [4.492, 4.544, 11.007], [4.525, 2.916, 14.988], [6.825, 5.725, 11.056], [1.219, 3.214, 12.016], [0.798, 6.891, 12.659], [0.742, 9.516, 12.179], [10.35, 3.535, 25.606], [3.308, 9.091, 20.262], [3.43, 7.7, 21.789], [10.348, 10.225, 24.08], [5.099, 9.107, 23.793], [5.432, 5.072, 19.949], [5.035, 6.492, 21.426], [5.098, 6.385, 23.594], [5.099, 3.855, 23.784], [6.846, 3.536, 25.603], [3.216, 0.486, 15.677], [8.598, 9.11, 23.788], [4.949, 1.11, 21.535], [6.848, 4.974, 24.074], [10.351, 6.341, 25.546], [10.346, 1.092, 25.557], [6.854, 5.327, 21.967], [1.597, 9.105, 23.789], [1.445, 8.158, 20.303], [3.285, 5.117, 21.622], [1.598, 7.633, 25.177], [3.352, 10.345, 21.956], [3.67, 3.684, 19.92], [8.599, 3.86, 23.792], [6.535, 7.799, 21.296], [10.463, 10.369, 21.947], [7.778, 2.948, 21.356], [6.96, 9.432, 20.06], [5.106, 1.134, 23.596], [8.598, 6.388, 23.591], [3.345, 8.781, 25.608], [6.887, 0.153, 21.932], [1.018, 5.393, 19.791], [9.969, 7.319, 18.946], [9.046, 1.86, 18.3], [1.598, 2.386, 25.182], [8.447, 6.732, 21.508], [5.098, 7.634, 25.18], [5.467, 2.739, 20.435], [9.919, 9.92, 17.89], [10.35, 4.972, 24.074], [3.349, 6.338, 25.55], [1.603, 6.382, 23.592], [10.347, 8.782, 25.605], [3.348, 10.219, 24.079], [10.396, 9.374, 19.696], [6.848, 6.342, 25.549], [6.849, 8.783, 25.606], [8.599, 1.14, 23.597], [1.35, 1.502, 21.488], [1.6, 3.853, 23.788], [10.292, 6.016, 21.952], [3.35, 3.533, 25.605], [3.349, 4.971, 24.075], [8.598, 7.638, 25.176], [5.1, 2.388, 25.179], [3.351, 1.091, 25.549], [8.846, 1.227, 21.501], [1.594, 1.133, 23.599], [7.102, 8.257, 18.4], [10.324, 2.558, 21.999], [6.849, 10.225, 24.081], [10.384, 0.102, 15.964], [1.724, 2.758, 19.65], [3.763, 2.114, 18.409], [8.599, 2.387, 25.183], [5.067, 10.172, 20.066], [8.803, 8.672, 20.765], [6.853, 1.093, 25.557], [3.275, 2.354, 21.536], [1.915, 0.122, 19.822], [1.684, 6.476, 21.432], [6.185, 6.906, 13.363], [2.641, 5.597, 15.056], [6.597, 9.538, 13.763], [7.005, 4.022, 20.165], [1.389, 4.822, 15.596], [10.181, 1.127, 19.882], [2.223, 1.467, 18.597], [3.107, 2.084, 14.643], [0.261, 0.698, 14.042], [0.802, 5.648, 17.108], [8.38, 5.391, 19.948], [3.36, 5.072, 18.445], [1.206, 1.263, 17.306], [3.211, 9.134, 16.281], [1.497, 9.029, 15.885], [3.349, 9.704, 17.977], [6.544, 0.66, 15.888], [7.826, 0.664, 19.569], [9.841, 3.738, 18.426], [8.77, 9.787, 15.164], [0.03, 5.215, 14.557], [7.11, 7.009, 17.238], [0.709, 1.721, 11.718], [5.639, 6.108, 17.494], [4.305, 7.37, 19.466], [7.398, 3.22, 18.644], [2.031, 3.742, 10.737], [1.855, 3.115, 15.734], [10.212, 5.56, 18.55], [7.48, 0.321, 14.651]]}, "structure_after_r2SCAN": {"cell_angstrom": [10.5, 10.5, 31.0], "elements": "O O O O O O Si Si O Si Si O Si Si O O O Si O O O O O Si O Si O O O O O O Si O O Si Si Si O Si O O O O Si O O O Si O O Si Si Si O Si O O O Si O Si O O O Si O O O Si O O O Hf O Hf O O Hf O O O O O Hf Hf O O O O O O Hf O Hf O O O O Hf O O O O O O Hf Hf Hf Hf O O Hf O O O Hf Hf O O O Hf O O O Hf Hf Hf O Hf O O O Hf Hf O O Hf O O O O O Hf O O O W V O V W O O O O O W O O O O O O O V O O O O O O W V", "tags": "010010110101110000001111100001100101110110010101000011100010001111111111211221122212122212112112111122211112121122222122212122222121121112112111111111111111111111111111111111", "positions_angstrom": [[6.141, 8.973, 7.688], [8.616, 6.23, 17.376], [9.391, 1.949, 9.447], [10.166, 5.298, 6.642], [0.939, 7.729, 10.224], [6.963, 2.756, 8.8], [8.333, 3.188, 9.594], [1.344, 8.092, 11.744], [1.742, 6.793, 5.87], [4.26, 8.723, 10.88], [8.683, 5.002, 7.248], [9.107, 0.358, 11.59], [7.278, 2.846, 12.594], [4.299, 6.639, 18.156], [5.403, 3.307, 6.842], [3.148, 7.397, 8.046], [1.824, 9.548, 8.371], [3.17, 6.574, 6.642], [3.683, 3.306, 8.82], [4.172, 9.455, 9.437], [5.018, 9.92, 11.691], [6.043, 1.866, 12.241], [8.778, 6.146, 12.871], [3.593, 3.331, 10.41], [4.893, 7.265, 10.589], [0.199, 6.823, 6.392], [8.494, 9.266, 6.964], [4.538, 7.1, 5.913], [6.724, 8.22, 5.392], [3.925, 1.813, 10.854], [2.272, 3.155, 13.339], [7.877, 6.436, 7.026], [0.592, 8.653, 8.958], [3.776, 1.046, 13.3], [10.077, 9.801, 9.441], [9.05, 0.415, 9.947], [10.313, 5.653, 13.048], [6.134, 8.267, 14.383], [7.638, 0.006, 9.202], [7.193, 5.814, 12.655], [7.057, 7.819, 15.67], [3.407, 5.007, 6.893], [8.854, 4.558, 8.821], [0.065, 4.259, 12.26], [5.357, 8.448, 6.331], [6.911, 4.312, 13.225], [4.016, 9.436, 6.673], [3.582, 7.573, 17.036], [8.147, 7.855, 6.182], [7.968, 3.675, 6.562], [6.979, 1.038, 6.854], [7.304, 10.127, 7.675], [4.726, 0.991, 11.986], [5.389, 5.75, 10.321], [9.402, 1.88, 16.51], [4.506, 4.257, 7.809], [0.11, 7.644, 7.794], [5.345, 5.358, 8.722], [4.659, 8.744, 14.977], [3.329, 9.028, 8.121], [9.567, 7.525, 5.414], [6.842, 2.643, 7.19], [8.022, 3.233, 11.186], [8.062, 1.93, 13.696], [2.937, 8.362, 11.749], [0.028, 0.425, 12.465], [4.546, 4.524, 11.01], [4.732, 3.118, 14.833], [6.842, 5.792, 11.061], [1.262, 3.177, 12.061], [0.839, 6.843, 12.648], [0.679, 9.466, 12.222], [10.485, 3.751, 25.665], [3.456, 9.307, 20.314], [3.579, 7.923, 21.856], [10.483, 10.441, 24.14], [5.234, 9.323, 23.852], [5.579, 5.294, 20.008], [5.171, 6.712, 21.487], [5.233, 6.601, 23.653], [5.234, 4.071, 23.843], [6.982, 3.752, 25.662], [3.492, 0.714, 15.778], [8.733, 9.326, 23.847], [5.092, 1.326, 21.588], [6.983, 5.19, 24.133], [10.486, 6.557, 25.605], [10.481, 1.308, 25.616], [6.993, 5.553, 22.03], [1.733, 9.321, 23.848], [1.594, 8.383, 20.379], [3.427, 5.336, 21.678], [1.733, 7.849, 25.236], [3.487, 10.567, 22.014], [3.814, 3.89, 19.969], [8.734, 4.076, 23.851], [6.664, 8.022, 21.322], [10.601, 10.586, 22.003], [7.978, 3.202, 21.375], [7.099, 9.652, 20.079], [5.241, 1.35, 23.656], [8.734, 6.603, 23.65], [3.48, 8.997, 25.667], [7.024, 0.38, 21.988], [1.18, 5.633, 19.829], [10.139, 7.567, 18.985], [9.196, 2.134, 18.38], [1.734, 2.602, 25.241], [8.578, 6.969, 21.57], [5.233, 7.85, 25.239], [5.621, 2.98, 20.546], [10.116, 10.118, 17.956], [10.486, 5.188, 24.133], [3.484, 6.554, 25.609], [1.738, 6.598, 23.651], [10.482, 8.998, 25.664], [3.483, 10.435, 24.138], [10.55, 9.583, 19.763], [6.983, 6.558, 25.608], [6.984, 8.999, 25.665], [8.735, 1.356, 23.656], [1.492, 1.72, 21.532], [1.735, 4.069, 23.847], [10.427, 6.265, 21.995], [3.485, 3.748, 25.664], [3.484, 5.187, 24.134], [8.733, 7.853, 25.235], [5.235, 2.604, 25.238], [3.486, 1.306, 25.608], [8.984, 1.452, 21.56], [1.73, 1.349, 23.658], [7.252, 8.516, 18.387], [10.476, 2.776, 22.072], [6.984, 10.441, 24.14], [10.455, 0.275, 16.032], [1.873, 2.966, 19.657], [3.955, 2.308, 18.5], [8.734, 2.603, 25.242], [5.209, 10.393, 20.122], [8.931, 8.897, 20.812], [6.988, 1.309, 25.616], [3.409, 2.568, 21.584], [2.067, 0.339, 19.866], [1.827, 6.694, 21.482], [6.262, 6.972, 13.389], [2.708, 5.86, 14.988], [6.797, 9.593, 13.729], [7.159, 4.271, 20.21], [1.547, 5.017, 15.619], [10.328, 1.355, 19.947], [2.397, 1.663, 18.626], [3.306, 2.243, 14.675], [0.187, 0.682, 14.052], [0.96, 5.89, 17.128], [8.506, 5.65, 19.996], [3.528, 5.276, 18.488], [1.413, 1.452, 17.315], [3.392, 9.34, 16.321], [1.687, 9.276, 15.91], [3.494, 9.89, 18.031], [6.489, 0.85, 15.75], [7.972, 0.891, 19.632], [9.981, 3.998, 18.494], [8.741, 9.998, 15.447], [0.131, 5.227, 14.603], [7.276, 7.22, 17.267], [0.781, 1.675, 11.75], [5.825, 6.323, 17.595], [4.428, 7.573, 19.524], [7.52, 3.465, 18.686], [2.081, 3.713, 10.792], [2.153, 3.369, 15.815], [10.38, 5.815, 18.573], [7.544, 0.448, 14.637]]}, "notes_on_the_results": {"note": "This is one small cell. Its step scatters from cell to cell by 0.6 to 1.2 V, depending on the layer, so only the mean of many is a prediction. A state's shares are as the DFT code divides it among the atoms, and another division would give other shares. In 26 of the 107 cells in the mean, cutting 3 bonds or fewer would part the two films. The other 81 have a mean shift of −0.27 ± 0.08 V."}, "run_times": ["melt and quench of 2 cells with the learned potential PET-MAD, 64 runs (174 atoms): 2,150 to 5,982 s each on 4 vCPUs (AMD EPYC, Intel Xeon).", "r²SCAN relaxation, 128 runs (174 atoms): 134 to 1,128 s each on 16 vCPUs (AMD EPYC, Intel Xeon).", "HSE06 single point (174 atoms): 727 s on 16 vCPUs (AMD EPYC)."]}